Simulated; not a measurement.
{"material": "amorphous Sc₀.₉Ca₀.₁O₁.₄₅ on 4H-SiC", "family": "amorphous insulators on GaN and silicon carbide", "design": {"channel": "4H-SiC", "host": "Sc", "guest": "Ca", "share": 0.1, "nitrogen": 0}, "what": "band alignment of amorphous Sc₀.₉Ca₀.₁O₁.₄₅ on 4H-SiC(0001)", "method": "The line-up is the mean of 9 stacks in r²SCAN, and the insulator's edges are the median of 5 vibrating cells in dielectric-dependent PBE0. All were quenched with the learned potential PET-MAD. The channel's edges are HSE06's, with spin–orbit coupling. The code is our DFT code, but for the channel's lattice and spin–orbit shift and the permittivity, which are VASP's. The interfaces are abrupt, with no interlayer. A stack has a gap if r²SCAN gives it over 0.3 eV at its one k-point. The others are averaged in, and the barriers are unsound if they are the majority. VASP is version 6.6.1, in our patched build r9 for the channel, and our patched build r10 for the permittivity. Stacks and cells of the glass are tested by their structures, with limits of our own, and those that fail are left out of the means. A stack fails if no chain of bonds leads through its insulator, if it holds a molecule of N₂, or if it partly crystallised. A cell of the glass fails for either of the last two reasons, and also counts as partly crystallised if neighbouring cations' bond-order vectors q₆ overlap by over 0.5 on average. One with a bond between two anions is also run in r²SCAN on 2×2×2 k-points, and fails unless it has a gap of at least 0.5 eV there. Any that fail several tests are counted under only one. The method's own check against measurements was made without these tests. In 1 of the 5 cells of the glass that count, the conduction edge passes over a different number of empty levels in the snapshot than at rest, so its shift with the vibrations is partly a change of level. PET-MAD gives forces in two ways, as the gradient of its energy and by a quicker direct prediction, which needn't agree with it. The glass alone was quenched with the gradient. The stacks, and the glasses in the method's own check against measurements, were quenched with the direct forces. On average, the middles of the stacks' films are 81% as dense as the glass. The optical permittivity is from r²SCAN in VASP.", "check_against_measurements": {"summary": "Barriers for holes were compared with 18 photoemission values from three groups, mostly of simple oxides on GaN. A change of insulator within one group's values was 0.63 eV off, against 1.03 eV for predicting no change, but among the metal oxides alone it was hardly better than predicting no change. Barriers for electrons failed the same check (1.6 eV off, no better than no change), and oxynitrides, the interface's own dipole and the other properties are unchecked.", "properties": {"barrier for holes": {"bar": "missed, with an error in a change of 0.63 eV, where 0.5 was allowed and predicting no change gives 1.03", "least_change_taken_as_resolved": "0.65 eV"}}, "failed": {"barrier for electrons": "an error in a change of 1.63 eV, against a bar of 0.50 and 1.60 for predicting no change"}}, "known_limit": "Against 12 measured cases on GaN and SiC, ten of this method's conduction edges were within about 0.8 eV, as often high as low. MgO's was about 3 eV too low, and that of an oxide of Al and Ti 1.5 eV too high. So a change in the barrier for electrons between insulators was no better than predicting none.", "caveats": ["By our own rule, a cell is partly crystallised if its cations' strongest Bragg peak is over half a perfect crystal's. Glassy ones have 0.15 to 0.4 of it, and some lie between.", "The hybrid's gaps of these glasses can miss those of real films by about 2 eV either way. Silica's is 9.9 eV against a measured 8.9 (Afanas'ev and Stesmans, 2000), and MgO's barriers on GaN are 2.3 eV for holes and 0.1 for electrons, against a measured 1.2 and 2.8 (Supardan and colleagues, 2019)."], "percent_of_stacks_with_a_gap": null, "channel_gap_ev": 3.137, "values": {"electron_barrier_ev": null, "hole_barrier_ev": null, "insulator_gap_ev": 5.884, "density_g_cm3": 3.624, "optical_permittivity": 4.092}, "standard_errors_of_sampling": {"electron_barrier_ev": null, "hole_barrier_ev": null, "insulator_gap_ev": 0.042, "density_g_cm3": 0.019, "optical_permittivity": 0.027}, "tests_of_the_structures": {"stacks": {"calculated": 10, "passed": 9, "partly_crystallised": 1}, "cells_of_the_glass": {"calculated": 6, "passed": 5, "partly_crystallised": 1}}, "definitions": "The barrier for holes is the channel's valence edge less the insulator's, and that for electrons is the insulator's conduction edge less the channel's. By our own rule, the glass's valence edge passes over one filled level for every 20 anions, which in oxides usually puts it 0.2 to 0.7 eV under the highest, and with nitrogen can put it further. Its conduction edge passes over up to as many empty levels that are spread over fewer than ten atoms.", "notes_on_the_results": {"why_null": "Values of percent_of_stacks_with_a_gap, electron_barrier_ev and hole_barrier_ev that aren't known to be sound are left out."}, "run_times": ["r²SCAN and HSE06 on the channel's crystal in our DFT code (8 atoms): 8 s on 16 vCPUs (Intel Xeon).", "melt and quench of the insulator on the channel with PET-MAD, 10 runs (278 atoms): 861 to 1,828 s each on 16 vCPUs (AMD EPYC, Intel Xeon).", "r²SCAN relaxation of the stack in our DFT code, 10 runs (374 atoms): 223 to 582 s each on 16 vCPUs (Intel Xeon).", "melt, quench and vibrations of the glass with PET-MAD, on its energy's gradient, 6 runs (108 atoms): 3,145 to 6,518 s each on 4 vCPUs (AMD EPYC).", "r²SCAN relaxation of the glass in our DFT code, 6 runs (108 atoms): 77 to 202 s each on 16 vCPUs (AMD EPYC, Intel Xeon).", "levels of the glass in our DFT code, once with HSE06 and twice with dielectric-dependent PBE0, 6 runs (108 atoms): 229 to 616 s each on 16 vCPUs (AMD EPYC)."]}